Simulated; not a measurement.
{"formula": "Ba3YU2O9", "space_group": "Cm", "property": "refractive index and optical absorption", "method": {"name": "r²SCAN+U by independent particles, moved to HSE06's gap, without excitons, local fields, phonons or spin–orbit coupling", "program": "dft", "known_error": "We have no test on magnets, and in our tests on 54 other crystals with direct gaps over 1.2 eV, it missed the refractive index measured below the gap by 3% on average."}, "notes": ["In a magnet one shift for all transitions is crude, and those within an ion's own shell, which colour many such crystals, are missing. With uranium, spin–orbit coupling could lower the edge by anything from almost nothing to about 1.2 eV, and no value from this spectrum is corrected for that. If p, d or f levels of uranium form a band edge, spin–orbit coupling mixes them, which can brighten a weak or forbidden transition, though not one that parity forbids, and can shrink the spread between polarisations. r²SCAN+U misplaces the f levels of uranium, so the transitions from or to them are unreliable.", "Spin–orbit coupling, which is left out, splits a partly filled f shell, and may change the gap and this spectrum markedly.", "The onsets share the error of HSE06's gap. We have no test on such magnets, and in our tests on four magnetic dioxides of actinides HSE06 missed the measured gap by 0.3 eV on average.", "The remaining notes are on the crystal's structure and ground state.", "The ground state's moments on uranium are the spins alone, without the orbital moments that spin–orbit coupling brings. The real moments on uranium, and their order, may be quite different, or they may vanish.", "In our tests on UO₂, CeO₂ and CeF₃, the gap in r²SCAN+U was about 1 to 3 eV too narrow (against the measured gaps in Chen and Kaltsoyannis, J. Phys. Chem. C 126, 11426, 2022; Lukens et al., Chemical Science, 2023; and Itoh et al., Journal of Luminescence, 2009).", "With spin–orbit coupling a gap in r²SCAN+U is usually too narrow, so it needn't be nearer the real one than the gap without.", "r²SCAN+U can choose the wrong magnetic order, or give one to a crystal that really has none.", "With a U, an order of the f orbitals can distort a crystal far more than it really does."], "values": {"refractive_index_at_long_wavelengths": 2.04, "electronic_permittivity": 4.15, "refractive_index_at_589_nm": 2.16, "refractive_index_at_589_nm_by_polarisation": {"at 24° from a": 2.1, "at 23° from c": 2.17, "along b": 2.22}, "birefringence_at_long_wavelengths": 0.028, "birefringence_at_589_nm": 0.122, "abbe_number": null, "onset_of_direct_absorption_at_1_per_μm_eV": 2.22, "onset_above_band_gap_eV": 0.01, "onset_of_direct_absorption_at_10_per_μm_eV": 5.37, "direct_absorption_at_589_nm_per_μm": 0, "efficiency_of_an_ideal_solar_cell_0.5_μm_thick_by_direct_absorption_percent": 16.2}, "structure": {"cell": {"a": 10.785, "b": 6.196, "c": 7.629, "beta": 90.73}, "sites": [["Ba", "2a", 0, 0, 0], ["Ba", "2a", 0.3265, 0, 0.3496], ["Ba", "2a", 0.6549, 0, 0.6667], ["Y", "2a", 0.0031, 0, 0.5055], ["U", "2a", 0.3313, 0, 0.8377], ["U", "2a", 0.6631, 0, 0.1733], ["O", "2a", 0.1877, 0, 0.6442], ["O", "2a", 0.476, 0, 0.0537], ["O", "2a", 0.8456, 0, 0.3039], ["O", "4b", 0.1018, 0.2575, 0.346], ["O", "4b", 0.2172, 0.2557, 0.9875], ["O", "4b", 0.4381, 0.2473, 0.6898]], "relaxed_in": "r²SCAN+U (U = 1 eV on uranium)", "starting_structure": "a calculated one from the Alexandria database"}, "ground_state": {"method": "r²SCAN+U", "program": "dft", "energy_above_hull_meV_per_atom": 29, "magnetic_order": "antiferromagnetic"}, "notes_on_the_results": {"notes": ["Every transition is moved up by 0.92 eV, which makes the least direct gap 2.22 eV, as in HSE06. That is also its band gap, to within 0.02 eV.", "The transition across r²SCAN+U's least direct gap is weak: its Kane energy 2|p|²/m is 0.06 eV, as a mean over polarisations. That is summed over the 2 transitions within about 0.03 eV of the lowest. No transition at that point up to 3.0 eV higher has a mean Kane energy of 1 eV.", "Some polarisation reaches 1 per μm at 2.22 eV, and at 2.31 eV all of them do, a spread of 0.09 eV. The first polarisation lies along b and the last at 12° from a, 90° apart.", "Up to 9 eV, the mean ε₂, smoothed by 0.1 eV, has peaks of 0.71 at 2.4 eV and 7.5 at 8.4 eV.", "The mean index doesn't rise from 656 nm to 486, where it is 2.11 and 2.03, so it has no Abbe number.", "Sunlight (AM1.5G) offers 10.4 mA/cm² above the band gap of 2.21 eV, of which a film 500 nm thick on a mirror, with no reflection at its front, absorbs 9.2. With only the radiative loss of a perfect absorber with that gap, a film's efficiency would be 16.2%.", "The remaining notes are on the crystal's structure and ground state.", "The crystal's relaxation began in space group P-3m1 with 15 atoms in the primitive cell, and didn't keep that symmetry."]}, "run_times": {"this_property": ["HSE06 single point with band energies (30 atoms, 18 k-points, bands at 7 k-points, spin-polarised): 29 min on 16 vCPUs (Intel Xeon).", "HSE06 single point with band energies (30 atoms, 18 k-points, bands at 7 k-points, spin-polarised): 17 min on 32 vCPUs (Intel Xeon).", "PBEsol+U single point, 2 runs (30 atoms, 8 k-points, spin-polarised): 35 s to 2.4 min each on 4 vCPUs (Intel Xeon).", "PBEsol+U search for the lowest filling of the orbitals (30 atoms, 8 k-points, spin-polarised, light settings): 4.4 min on 4 vCPUs (Intel Xeon).", "r²SCAN+U single point with independent-particle optics, 2 runs (30 atoms, 72 k-points, spin-polarised): 6.8 min (1 k-point for the optics, 128 empty bands) and 3.0 h (191 empty bands, k·p interpolation between the k-points) on 16 vCPUs (Intel Xeon).", "Together these used 67 vCPU-hours."]}}